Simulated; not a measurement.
{"formula": "RhZn13", "space_group": "C2/m", "property": "surface energy and work function", "of": {"face": "(1 1 0)", "termination": "2 Zn, with Zn at 0.15 Å beneath it as cut"}, "method": {"name": "r²SCAN on a slab", "program": "dft", "known_error": "In our r²SCAN tests, work functions were 0.2 eV too low on average and up to 0.7 (37 faces of 16 crystals), and five elements' mean surface energies within 21% of measurement; compounds' are untested."}, "notes": ["The surface stress is rough: in our test on one face of a metal, it went from 0.8 to 1.9 N/m with the mesh and the thickness.", "The cut breaks 48.8 Zn–Zn (2.49 to 2.91 Å) bonds per nm², for the two new faces together.", "The slab is bare and stoichiometric. A learned potential (PET-OMat) chose its cut and starting positions, from which r²SCAN relaxed it. A reconstruction may have been missed, and no other thickness was tried."], "values": {"surface_energy_J_per_m2": 1.06, "work_function_eV": 4.35, "tensile_surface_stress_averaged_over_directions_N_per_m": 2.1, "outer_atoms_move_out_from_slab_middle_A": {"Zn": {"least": -0.2, "greatest": 0.01}}}, "structure": {"cell": {"a": 10.762, "b": 7.434, "c": 5.082, "beta": 101.08}, "sites": [["Rh", "2a", 0, 0, 0], ["Zn", "2c", 0, 0, 0.5], ["Zn", "4i", 0.2229, 0, 0.8637], ["Zn", "4i", 0.388, 0, 0.5697], ["Zn", "8j", 0.0799, 0.3042, 0.8237], ["Zn", "8j", 0.1798, 0.1815, 0.3022]], "relaxed_in": "r²SCAN", "starting_structure": "a calculated one from the Materials Project", "slab": {"atoms": 28, "thickness_A": 12.2, "surface_cell": {"a": 5.08, "b": 6.54, "gamma": 80.9}}}, "ground_state": {"method": "r²SCAN", "program": "dft", "energy_above_hull_meV_per_atom": 0, "magnetic_order": "none"}, "run_times": {"this_property": ["The learned potential PET-OMat, first guess at the structure, which DFT may not use (14 atoms): 9 s on 4 vCPUs (AMD EPYC).", "The learned potential PET-OMat, screening and relaxations of candidate slabs, 3 runs (at most 112 atoms): from 73 s (1 face) to 7.7 min (15 faces) on 16 vCPUs (Intel Xeon), summing to 10 min.", "r²SCAN relaxation in a fixed cell, 4 runs (cell with vacuum): from 30 s (28 atoms, 40 k-points, 5 steps) to 3.4 min (84 atoms, 18 k-points, 5 steps) on 16 vCPUs (AMD EPYC), summing to 7.0 min.", "r²SCAN single point, 7 runs: from 31 s (28 atoms, 88 k-points, cell with vacuum) to 5.3 min (84 atoms, 45 k-points, cell with vacuum) on 16 vCPUs (AMD EPYC), summing to 13 min.", "Together these used 8.1 vCPU-hours.", "These runs were for 4 cuts of its faces together."]}}